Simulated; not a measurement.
{"formula": "Sr3TeO6", "space_group": "R-3", "property": "band gap under pressure", "method": {"name": "r²SCAN, from cells of slightly less and more volume with the shape and atoms relaxed, at 0 K", "program": "dft", "known_error": "In our tests of r²SCAN on nine mostly stiff crystals without moments, the gap's dE/d ln V was on average 1.0 eV from the measured one and its dE/dP 7 meV per GPa, though a soft crystal's error per GPa can be many times that."}, "notes": ["The slopes leave out spin–orbit coupling, which can change them.", "The remaining notes are on the crystal's structure and ground state.", "The gap in r²SCAN is typically 20 to 30% too narrow, by our tests."], "caution": "The crystal's structure or ground state is in some doubt; see the notes after the results.", "structure": {"cell": {"a": 6.047, "c": 14.208}, "sites": [["Sr", "3a", 0, 0, 0], ["Sr", "6c", 0, 0, 0.2613], ["Te", "3b", 0, 0, 0.5], ["O", "18f", 0.0506, 0.4372, 0.2457]], "relaxed_in": "r²SCAN", "starting_structure": "a calculated one from the Materials Project"}, "values": {"gap_slope_with_pressure_meV_per_GPa": 76.9, "gap_slope_with_log_volume_eV": -8.11, "least_direct_gap_slope_with_log_volume_eV": -8.68, "hydrostatic_bulk_modulus_GPa": 105}, "ground_state": {"method": "r²SCAN", "program": "dft", "energy_above_hull_meV_per_atom": 20, "band_gap_eV": 4.11, "band_gap_with_spin_orbit_eV": 4.12, "magnetic_order": "none"}, "notes_on_the_results": {"notes": ["With 2% less and more volume (steps of 0.02 in ln V), and the shape and atoms relaxed, the pressure changes by +2.21 and −2.01 GPa, which is a bulk modulus of 105 GPa. Each 1% of volume changes a by 0.30% and c by 0.40%.", "The r²SCAN gap changes by +164 meV when squeezed and by −160 meV when stretched, so dE/d ln V is −8.11 eV and dE/dP is 76.9 meV per GPa.", "The least direct gap changes by +176 meV when squeezed and by −171 meV when stretched, so its dE/d ln V is −8.68 eV and its dE/dP is 82.3 meV per GPa.", "The remaining notes are on the crystal's structure and ground state.", "The crystal's relaxation began in space group R3 with 10 atoms in the primitive cell, and ended within 0.03 Å of the higher symmetry of space group R-3.", "The crystal lies 20 meV per atom above another structure of this formula, a measured one (COD 8104520) in space group P-1."]}, "run_times": {"this_property": ["r²SCAN relaxation in a fixed cell, 5 runs (10 atoms, 7×7×7 k-mesh): from 4 s (2 steps) to 10 s (3 steps) on 16 vCPUs, summing to 41 s.", "r²SCAN single point with band energies, 3 runs (10 atoms, 4×4×4 k-mesh, bands at 44 k-points): 14 to 15 s each on 4 vCPUs (Intel Xeon), summing to 43 s.", "Together these used 14 vCPU-minutes."]}}